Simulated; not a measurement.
{"material": "amorphous SiO₂/largely crystalline HfO₂ with an oxide layer of Ac, at 10.9×10¹⁴ cations/cm²", "family": "thinner and thicker dipole layers between amorphous silica and largely crystalline hafnia", "design": {"dopant": "Ac", "codopant": null, "share": 50, "cations": 12}, "added_cations_1e14_per_cm2": {"Ac": 10.88}, "method": "Learned potentials made this structure. NEP89 quenched the two films, and PET-MAD relaxed them, and then, with every mass set to 25 u, melted the middle of the stack at 5000 K, held it at 3200 K for 4.5 ps, cooled it to 1400 K in 9 ps and then to 100 K, and relaxed it. r²SCAN at 500 eV (PAW, Γ point, dipole correction) then relaxed it for up to 12 steps, towards 0.12 eV/Å. Atoms tagged 0 stayed where the potentials put them, and those tagged 2 moved as one body. The undoped stacks' and crystalline oxides' values were calculated beforehand in the DFT code, with the same PAW files. A threshold shift is the vacuum step of a blank, which is the same stack with a layer of HfO₂, less this stack's. The blank's layer has as many cations as this one. What HSE06 adds to the blank is taken from a blank with eight. No cell was tested for whether bonds still join the silica to the hafnia.", "check_against_measurements": "At this dose the method failed its check. With La, Al and Y, mean shifts from the blank were 0.37 V off, where predicting no shift gives 0.29, though the three came out in the measured order. From the stack with no layer, which wasn't the check's zero, they were 0.20 V off. The measured values were interpolated or scaled from other doses, and the other elements and quantities are unchecked at this one. No measured shift was compared for Ac.", "limits": "There is no silicon channel, gate metal or fixed charge, and the layer was put at the interface by hand. The potentials have no explicit long-range electrostatics. PET-MAD's energies favour large dipoles more than r²SCAN's do, so it probably exaggerates differences between layers. The slab's free faces can set its gap. The melt's height is fixed by an assumed volume for each oxide, which the added thickness mostly repeats.", "note": "This is one small glass. Its step scatters from glass to glass by 0.6 to 1.2 V, depending on the layer, so only the mean of many is a prediction. A state's shares are as the DFT code divides it among the atoms, and another division would give other shares.", "zero_of_the_shifts": "The blank only adds HfO₂ to HfO₂, which should shift nothing, yet its vacuum step lies 0.41 ± 0.05 V from that of the stack with no layer, for an unknown cause. So the zero of these shifts is unsure by about that much, and those from the blank were mostly more negative than the measured ones.", "threshold_shift_of_all_cells_V": {"mean": -0.761, "standard_error": 0.081, "cells": 127, "mean_from_the_stack_with_no_layer": -0.349}, "r2SCAN": {"vacuum_step_hafnia_less_silica_eV": -0.193, "slab_gap_eV": 3.877, "highest_filled_state_shares": {"O": 0.92, "Si": 0.0, "Hf": 0.02, "Ac": 0.06}, "lowest_empty_state_shares": {"O": 0.68, "Si": 0.14, "Hf": 0.05, "Ac": 0.13}, "threshold_shift_V": -1.275, "largest_force_left_eV_per_angstrom": 0.098, "dopants": {"Ac": {"effective_coordination_number": 5.7, "oxygen_bond_angstrom": 2.541, "share_of_its_oxygens_on_Si": 0.4, "share_of_its_oxygens_on_Hf": 0.62}}, "Si_O_Si_bridges": 41, "oxygens_on_one_Si": 14, "O_O_bonds": 0}, "structure_from_the_learned_potentials": {"cell_angstrom": [10.5, 10.5, 32.0], "elements": "O O Si O O O O O O O Si O O O Si Si O O Si Si O O Si Si O O Si O Si Si O Si Si Si Si Si O Si Si O Si O Si O O O O O Si O O O O O O Si O O O O O O O Si O O Si O O O O O O Hf Hf Hf O O O Hf O O O O O Hf O O O Hf Hf Hf O O O Hf O O O O O Hf O O O O O O O Hf O O O O Hf O Hf O O Hf Hf O O O Hf O O O O O Hf O Hf Hf Hf Hf O Hf O O O Hf O Hf O Ac O Ac O O O O O Ac Ac Ac O O Ac O O Ac O Ac O O O O O Ac O Ac Ac Ac", "tags": "101000101101001011110110100000111000111111111010111100001000001000010111221122212111221111121222212112122121221211111212211122222221111211122221111111111111111111111111111111", "positions_angstrom": [[8.517, 8.887, 10.269], [10.096, 2.97, 6.349], [0.277, 0.752, 11.321], [10.276, 7.886, 8.472], [8.275, 9.634, 7.829], [0.673, 5.413, 7.591], [9.956, 2.019, 10.798], [6.567, 9.819, 5.684], [1.443, 6.572, 10.069], [7.633, 10.01, 17.392], [7.968, 6.648, 6.698], [7.978, 5.306, 17.26], [10.433, 0.871, 7.894], [6.603, 4.826, 8.69], [6.436, 2.22, 14.839], [10.237, 1.318, 6.339], [0.82, 4.967, 12.376], [0.289, 6.489, 14.576], [10.392, 5.164, 13.71], [2.303, 4.667, 11.876], [8.426, 7.992, 5.842], [3.616, 1.725, 11.264], [7.954, 6.562, 12.581], [3.906, 7.888, 8.248], [3.205, 6.045, 11.891], [9.047, 0.356, 5.715], [1.273, 0.52, 8.725], [5.052, 3.951, 6.869], [8.095, 9.594, 6.216], [8.754, 8.41, 8.781], [5.542, 4.305, 11.147], [2.64, 7.38, 10.902], [3.099, 2.583, 9.933], [2.573, 0.771, 6.185], [4.541, 2.48, 7.32], [5.128, 10.182, 6.349], [2.117, 8.416, 11.965], [2.848, 1.83, 12.755], [8.519, 9.334, 11.801], [5.753, 3.796, 17.77], [6.823, 4.844, 10.333], [5.793, 2.61, 13.399], [7.183, 3.924, 16.999], [2.553, 4.004, 10.431], [2.56, 8.968, 15.95], [2.347, 10.496, 7.62], [8.893, 5.353, 13.098], [4.578, 6.407, 8.099], [8.85, 2.685, 9.79], [1.323, 1.329, 12.431], [7.372, 6.219, 11.083], [7.766, 1.592, 9.418], [7.896, 7.128, 8.267], [5.435, 1.147, 7.031], [3.135, 2.264, 6.523], [9.962, 4.317, 7.311], [7.203, 10.078, 12.264], [4.354, 2.448, 8.926], [2.32, 7.533, 8.009], [6.473, 6.124, 6.341], [8.878, 5.3, 6.588], [1.109, 0.936, 5.504], [3.804, 8.054, 9.915], [0.96, 6.769, 8.485], [9.624, 3.639, 8.758], [4.681, 8.892, 7.235], [5.628, 5.337, 7.492], [1.837, 1.952, 9.227], [3.78, 10.468, 5.425], [9.858, 10.213, 12.143], [2.894, 3.51, 12.97], [0.915, 10.318, 10.126], [5.698, 5.698, 24.564], [6.953, 2.196, 26.145], [9.437, 2.408, 18.822], [8.333, 3.718, 21.414], [8.421, 5.7, 24.751], [5.699, 2.197, 24.563], [5.661, 0.448, 26.52], [3.777, 0.204, 15.925], [5.659, 7.453, 26.52], [4.305, 0.347, 22.962], [8.445, 0.659, 19.615], [6.818, 4.986, 21.649], [0.406, 3.949, 26.512], [9.537, 7.449, 25.038], [6.18, 7.568, 21.594], [0.377, 9.632, 20.086], [10.099, 2.582, 20.721], [5.585, 1.851, 22.385], [3.94, 7.571, 16.665], [6.955, 9.195, 26.145], [6.107, 10.468, 21.199], [3.173, 2.199, 24.76], [5.701, 9.194, 24.562], [9.536, 3.949, 25.037], [0.407, 0.448, 26.513], [9.942, 7.537, 22.83], [8.423, 9.198, 24.752], [4.528, 3.819, 22.818], [5.136, 8.977, 15.812], [4.285, 7.451, 25.05], [4.817, 7.244, 18.466], [8.102, 7.447, 26.568], [2.848, 3.949, 26.572], [4.076, 5.483, 20.712], [5.66, 3.951, 26.521], [4.869, 2.349, 20.617], [8.1, 3.949, 26.564], [1.698, 9.198, 26.145], [9.72, 3.937, 22.942], [0.406, 7.448, 26.513], [2.749, 3.236, 19.105], [9.614, 8.047, 17.126], [5.24, 5.799, 22.455], [2.36, 1.599, 16.425], [0.6, 2.316, 22.445], [0.449, 5.693, 24.556], [3.411, 0.899, 13.893], [1.699, 5.696, 26.144], [6.954, 5.699, 26.145], [9.899, 10.018, 14.948], [8.336, 8.332, 19.768], [3.461, 8.906, 20.631], [9.536, 0.45, 25.039], [3.171, 9.201, 24.76], [2.847, 0.449, 26.575], [3.172, 5.7, 24.758], [0.446, 2.197, 24.558], [8.102, 0.447, 26.567], [4.287, 0.45, 25.051], [10.16, 0.5, 22.826], [9.31, 9.511, 18.458], [3.142, 7.032, 19.787], [4.904, 9.085, 22.039], [4.287, 3.951, 25.048], [1.657, 4.162, 22.119], [3.227, 3.508, 21.005], [10.405, 0.774, 17.865], [0.448, 9.194, 24.558], [8.419, 2.198, 24.751], [1.7, 2.198, 26.144], [2.845, 7.449, 26.573], [0.224, 5.762, 22.188], [4.096, 0.146, 17.914], [7.614, 9.24, 15.237], [8.841, 7.951, 12.642], [2.064, 0.679, 19.066], [0.022, 3.973, 14.752], [7.507, 2.03, 22.162], [1.577, 6.844, 21.093], [2.295, 6.744, 17.988], [9.391, 5.467, 20.771], [5.196, 5.053, 13.534], [7.127, 6.376, 19.502], [10.173, 1.754, 15.613], [0.151, 3.559, 17.737], [6.761, 6.808, 13.625], [3.48, 3.698, 16.983], [7.844, 3.478, 19.514], [2.206, 1.656, 21.441], [10.451, 5.872, 17.04], [3.973, 5.893, 15.617], [8.376, 9.792, 21.657], [6.766, 3.793, 15.367], [4.039, 7.429, 22.96], [8.072, 2.54, 17.167], [7.979, 3.732, 10.73], [5.301, 1.66, 15.888], [1.035, 8.703, 14.037], [7.685, 1.239, 14.725], [1.361, 9.079, 22.275], [6.257, 1.604, 11.225], [6.242, 1.126, 18.726]]}, "structure_after_r2SCAN": {"cell_angstrom": [10.5, 10.5, 32.0], "elements": "O O Si O O O O O O O Si O O O Si Si O O Si Si O O Si Si O O Si O Si Si O Si Si Si Si Si O Si Si O Si O Si O O O O O Si O O O O O O Si O O O O O O O Si O O Si O O O O O O Hf Hf Hf O O O Hf O O O O O Hf O O O Hf Hf Hf O O O Hf O O O O O Hf O O O O O O O Hf O O O O Hf O Hf O O Hf Hf O O O Hf O O O O O Hf O Hf Hf Hf Hf O Hf O O O Hf O Hf O Ac O Ac O O O O O Ac Ac Ac O O Ac O O Ac O Ac O O O O O Ac O Ac Ac Ac", "tags": "101000101101001011110110100000111000111111111010111100001000001000010111221122212111221111121222212112122121221211111212211122222221111211122221111111111111111111111111111111", "positions_angstrom": [[8.464, 8.877, 10.245], [10.096, 2.97, 6.349], [0.236, 0.75, 11.265], [10.276, 7.886, 8.472], [8.275, 9.634, 7.829], [0.673, 5.413, 7.591], [9.91, 2.008, 10.74], [6.567, 9.819, 5.684], [1.412, 6.584, 10.055], [7.266, 10.293, 17.176], [7.968, 6.648, 6.698], [7.48, 5.453, 17.148], [10.433, 0.871, 7.894], [6.603, 4.826, 8.69], [6.014, 2.326, 14.76], [10.237, 1.318, 6.339], [0.705, 5.04, 12.285], [0.21, 6.62, 14.487], [10.364, 5.256, 13.682], [2.182, 4.67, 11.814], [8.426, 7.992, 5.842], [3.609, 1.735, 11.278], [7.901, 6.563, 12.6], [3.906, 7.888, 8.248], [3.124, 6.032, 11.834], [9.047, 0.356, 5.715], [1.273, 0.52, 8.725], [5.052, 3.951, 6.869], [8.095, 9.594, 6.216], [8.754, 8.41, 8.781], [5.538, 4.266, 11.147], [2.598, 7.397, 10.907], [3.111, 2.58, 9.949], [2.573, 0.771, 6.185], [4.541, 2.48, 7.32], [5.128, 10.182, 6.349], [2.094, 8.439, 11.962], [2.796, 1.854, 12.749], [8.47, 9.299, 11.784], [5.25, 3.919, 17.633], [6.8, 4.844, 10.352], [5.177, 2.714, 13.423], [6.697, 4.06, 16.907], [2.508, 4.004, 10.381], [2.207, 9.061, 16.028], [2.347, 10.496, 7.62], [8.814, 5.345, 13.145], [4.578, 6.407, 8.099], [8.789, 2.708, 9.78], [1.276, 1.345, 12.342], [7.316, 6.233, 11.093], [7.653, 1.659, 9.453], [7.896, 7.128, 8.267], [5.435, 1.147, 7.031], [3.135, 2.264, 6.523], [9.962, 4.317, 7.311], [7.135, 9.985, 12.262], [4.354, 2.448, 8.926], [2.32, 7.533, 8.009], [6.473, 6.124, 6.341], [8.878, 5.3, 6.588], [1.109, 0.936, 5.504], [3.785, 8.059, 9.905], [0.96, 6.769, 8.485], [9.624, 3.639, 8.758], [4.681, 8.892, 7.235], [5.628, 5.337, 7.492], [1.852, 1.933, 9.228], [3.78, 10.468, 5.425], [9.793, 10.215, 12.052], [2.701, 3.53, 12.927], [0.889, 10.29, 10.092], [5.217, 5.782, 24.486], [6.471, 2.28, 26.067], [9.013, 2.556, 18.719], [7.845, 3.818, 21.316], [7.94, 5.784, 24.672], [5.217, 2.281, 24.485], [5.179, 0.531, 26.442], [3.477, 0.266, 15.944], [5.178, 7.537, 26.442], [3.809, 0.405, 22.895], [8.001, 0.792, 19.5], [6.34, 5.082, 21.568], [-0.075, 4.033, 26.434], [9.056, 7.532, 24.96], [5.71, 7.659, 21.517], [-0.119, 9.724, 19.97], [9.627, 2.703, 20.626], [5.112, 1.902, 22.294], [3.582, 7.658, 16.608], [6.474, 9.279, 26.067], [5.635, 10.58, 21.162], [2.692, 2.283, 24.681], [5.22, 9.277, 24.484], [9.054, 4.032, 24.959], [-0.075, 0.532, 26.434], [9.462, 7.604, 22.775], [7.941, 9.281, 24.673], [4.038, 3.912, 22.768], [4.795, 8.979, 15.744], [3.804, 7.535, 24.972], [4.354, 7.357, 18.45], [7.621, 7.53, 26.49], [2.366, 4.032, 26.494], [3.587, 5.559, 20.65], [5.178, 4.035, 26.442], [4.392, 2.453, 20.563], [7.619, 4.032, 26.486], [1.216, 9.281, 26.067], [9.215, 4.029, 22.87], [-0.076, 7.532, 26.434], [2.254, 3.3, 19.078], [9.091, 8.233, 16.89], [4.763, 5.885, 22.368], [2.034, 1.663, 16.353], [0.094, 2.41, 22.349], [-0.032, 5.776, 24.478], [3.209, 0.824, 13.875], [1.218, 5.78, 26.066], [6.473, 5.782, 26.067], [9.564, 10.198, 14.76], [7.835, 8.452, 19.534], [2.977, 8.957, 20.531], [9.055, 0.533, 24.961], [2.689, 9.285, 24.681], [2.365, 0.533, 26.496], [2.69, 5.784, 24.68], [-0.036, 2.28, 24.479], [7.621, 0.531, 26.489], [3.806, 0.533, 24.973], [9.656, 0.597, 22.759], [8.831, 9.682, 18.279], [2.66, 7.073, 19.696], [4.426, 9.163, 21.915], [3.806, 4.035, 24.97], [1.163, 4.247, 22.065], [2.738, 3.58, 20.954], [9.974, 0.934, 17.757], [-0.034, 9.278, 24.479], [7.938, 2.282, 24.673], [1.218, 2.282, 26.066], [2.364, 7.532, 26.495], [-0.259, 5.852, 22.09], [3.741, 0.195, 17.914], [7.292, 9.307, 15.093], [8.836, 7.924, 12.597], [1.646, 0.767, 18.974], [0.075, 4.095, 14.756], [7.02, 2.161, 22.094], [1.096, 6.918, 20.998], [1.875, 6.616, 17.899], [8.921, 5.558, 20.687], [4.963, 5.241, 13.538], [6.627, 6.447, 19.386], [9.706, 1.912, 15.504], [-0.272, 3.721, 17.644], [6.71, 6.869, 13.626], [2.783, 3.93, 16.912], [7.382, 3.598, 19.41], [1.714, 1.732, 21.401], [9.985, 6.051, 16.928], [3.679, 6.006, 15.527], [7.926, 9.842, 21.485], [6.346, 3.896, 15.267], [3.575, 7.524, 22.896], [7.645, 2.708, 17.053], [8.012, 3.794, 10.741], [5.092, 1.589, 15.874], [0.823, 8.904, 13.985], [7.309, 1.501, 14.299], [0.881, 9.196, 22.157], [6.294, 1.68, 11.494], [5.804, 1.349, 18.603]]}, "run_times": ["melt and quench of 2 cells with the learned potential PET-MAD, 64 runs (174 atoms): 2,699 to 5,147 s each on 4 vCPUs (AMD EPYC, Intel Xeon).", "r²SCAN relaxation, 128 runs (174 atoms): 419 to 4,135 s each on 16 vCPUs (AMD EPYC, Intel Xeon).", "a step, with no result as it stopped with an error, 8 runs: 7 to 9 s each on 16 vCPUs (AMD EPYC, Intel Xeon)."]}